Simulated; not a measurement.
{"material": "Pd5B2", "space_group": "C2/c (15)", "method": "Plane-wave PAW DFT in our DFT code, on a perfect, fully ordered crystal, which may really be disordered, or stable only at another pressure or temperature. The main method, r²SCAN, relaxed it at 0 K within its space group, and searched its primitive cell for a lower electronic or magnetic state. Its Fermi surface is in r²SCAN, PBEsol, LAK (the meta-GGA of Lebeda, Aschebrock and Kümmel), HSE06 and r²SCAN with spin–orbit coupling, all from that structure and any moments, with no further search. Spin–orbit coupling is left out unless it's named. The interpolated bands were cut into sheets at a row of energies, for a thermal mean at 295 K, and Chambers's formula was summed over the electrons' semiclassical orbits on them, without magnetic breakdown. Except in any section on phonons, the scattering isn't calculated. Every state is assumed to have either the same mean free path λ or the same relaxation time, whose size then cancels from the weak-field Hall coefficient. In r²SCAN, PBEsol, LAK, HSE06 and r²SCAN with spin–orbit coupling the sheets are the program's coarser ones, since the run with the usual ones failed. The Hall tensors for assumed scattering in r²SCAN, PBEsol, LAK, HSE06 and r²SCAN with spin–orbit coupling, at 295 K, and any bands' parts of them, come instead from further runs, in which our own code summed the weak-field limit of Chambers's formula over the sheets' triangles, with no orbits. Those sheets were cut at the usual accuracy, though in PBEsol, LAK, HSE06 and r²SCAN with spin–orbit coupling without the program's optional refinement.", "definitions": "The Hall tensor R is that of E = (R B) × J, and is negative for electrons. Its mean is a third of its trace. The Hall density is 1/|eR|, from that mean, and counts the carriers only for a single round pocket. ρλ is the resistivity times an equal path, and its mean is that of the mean conductivity. The Hall mobility is the size of the mean R over the mean resistivity, so in an anisotropic metal it mixes directions. It's left out where the anisotropy is extreme, or puts it above the mobility for every choice of axes. The ballistic conductance is per area of the named plane. x lies along a, y in the plane of a and b, and z at right angles to both.", "tests": "Our tests, as shares of a Hall tensor's largest component (or of 0.5e-10 m³/C, if that is more), for assumed scattering: in the main method, finer meshes and sheets moved about 4,000 metals' tensors at 0 K by a median 0.3%, about one in 100 by over 10%, and the worst by 56%. Our own sum over the triangles stands in for the orbits where the usual sheets failed, where ρλ differs over tenfold between directions, or where the tensors at 0 and 295 K lie very far apart. In PBEsol, VASP with BoltzTraP2 repeated 131 cells of up to 8 atoms within a median 2.5% for equal paths and 5% for equal times, though a tenth were over about 20% off, and the worst 73%. The finer settings moved the mean transverse magnetoresistance at 100 T nm by a median 0.3% of itself and up to 20%, where it's over 0.001%. HSE06's k-mesh is twice as coarse as the others', and neither it nor the phonons' meshes were tested.", "lab_check": "Our Hall coefficients missed their lab check, which was fixed beforehand for equal paths. In 15 nonmagnetic compounds at room temperature, two of them silicides and none an aluminide, the main method's differed from the measured ones by a median 59%, with one sign wrong, and 5 of 14 elements' signs were wrong too. For equal times the compounds' differed by 57%, with no sign wrong. With the phonons' own scattering they differed by 39%, with no sign wrong, in the 14 that gave a value. Most of the measurements are of films or were read off figures, and three doubtful ones were left out. Other studies of three of our worst misses, which we looked for only afterwards, differ from those used by up to tenfold and lie nearer to ours, so these figures may overstate our errors up to twofold.", "series": ["The B–Pd system: Hall coefficients"], "doubts": ["Some of these results are doubtful; see the notes after them."], "with_the_phonons'_scattering": "Its phonons weren't calculated, so its stability is unchecked too.", "Hall_coefficient_at_295_K_for_assumed_scattering_1e-10_m3_C": {"r²SCAN": {"equal_mean_free_paths": {"xx": -0.496, "xz": -3.08, "yy": 2.07, "zx": -2.52, "zz": 0.728, "mean": 0.766}, "equal_relaxation_times": {"xx": 1.64, "xz": -3.46, "yy": 1.68, "zx": -2.78, "zz": 1.06, "mean": 1.46}}, "PBEsol": {"equal_mean_free_paths": {"xx": -0.368, "xz": -3.53, "yy": 1.81, "zx": -2.82, "zz": 0.608, "mean": 0.683}, "equal_relaxation_times": {"xx": 1.38, "xz": -3.67, "yy": 1.45, "zx": -2.9, "zz": 1.13, "mean": 1.32}}, "LAK": {"equal_mean_free_paths": {"xx": -0.464, "xz": -2.73, "yy": 2.39, "zx": -2.29, "zz": 0.731, "mean": 0.886}, "equal_relaxation_times": {"xx": 1.69, "xz": -3.26, "yy": 1.93, "zx": -2.67, "zz": 0.992, "mean": 1.54}}, "HSE06": {"equal_mean_free_paths": {"xx": -0.055, "xz": -2.84, "yy": 2.16, "zx": -2.32, "zz": 0.9, "mean": 1.0}, "equal_relaxation_times": {"xx": 1.99, "xz": -3.31, "yy": 1.75, "zx": -2.63, "zz": 1.04, "mean": 1.59}}, "r²SCAN with spin–orbit coupling": {"equal_mean_free_paths": {"xx": -0.239, "xz": -3.11, "yy": 2.32, "zx": -2.51, "zz": 0.921, "mean": 1.0}, "equal_relaxation_times": {"xx": 1.99, "xz": -3.53, "yy": 1.85, "zx": -2.76, "zz": 1.16, "mean": 1.67}}}, "its_mean_for_equal_paths": {"sign": "All 5 methods with a value have it positive, though they share that assumption.", "range_across_methods_1e-10_m3_C": 0.317, "as_percent_of_their_mean_size": 37.0}, "from_that_mean": {"r²SCAN": {"sign": "as of holes", "Hall_density_1e22_per_cm3": 8.15, "Hall_density_per_atom": 1.01, "Hall_mobility_for_each_nm_of_path_cm2_V_s": 0.507}, "PBEsol": {"sign": "as of holes", "Hall_density_1e22_per_cm3": 9.14, "Hall_density_per_atom": 1.14, "Hall_mobility_for_each_nm_of_path_cm2_V_s": 0.45}, "LAK": {"sign": "as of holes", "Hall_density_1e22_per_cm3": 7.05, "Hall_density_per_atom": 0.875, "Hall_mobility_for_each_nm_of_path_cm2_V_s": 0.589}, "HSE06": {"sign": "as of holes", "Hall_density_1e22_per_cm3": 6.23, "Hall_density_per_atom": 0.774, "Hall_mobility_for_each_nm_of_path_cm2_V_s": 0.66}, "r²SCAN with spin–orbit coupling": {"sign": "as of holes", "Hall_density_1e22_per_cm3": 6.24, "Hall_density_per_atom": 0.775, "Hall_mobility_for_each_nm_of_path_cm2_V_s": 0.647}}, "by_band_in_r²SCAN_for_equal_paths": {"about": "The bands near the Fermi level, upwards in energy, but for those with next to no part. Two that a screw axis sticks together on a face of the zone count as one.", "bands": [{"percent_of_the_conductivity": 10.6, "part_of_the_mean_Hall_coefficient_1e-10_m3_C": 1.55}, {"percent_of_the_conductivity": 42.4, "part_of_the_mean_Hall_coefficient_1e-10_m3_C": 2.08}, {"percent_of_the_conductivity": 39.6, "part_of_the_mean_Hall_coefficient_1e-10_m3_C": -1.22}, {"percent_of_the_conductivity": 7.4, "part_of_the_mean_Hall_coefficient_1e-10_m3_C": -1.64}]}, "magnetoresistance": {"about": "The rise of the resistivity in a field, in % and to no finer than 0.001, for equal paths. It depends only on the field times the path. A mean is over fields and currents along x, y and z. These values have no lab check.", "transverse_mean": {"r²SCAN": {"100 T nm": 2.7, "1000 T nm": 59.0}, "PBEsol": {"100 T nm": 2.7, "1000 T nm": 59.0}, "LAK": {"100 T nm": 2.7, "1000 T nm": 59.0}, "HSE06": {"100 T nm": 2.7, "1000 T nm": 58.0}, "r²SCAN with spin–orbit coupling": {"100 T nm": 2.4, "1000 T nm": 57.0}}, "longitudinal_mean": {"r²SCAN": {"100 T nm": 1.3, "1000 T nm": 26.0}, "PBEsol": {"100 T nm": 1.4, "1000 T nm": 26.0}, "LAK": {"100 T nm": 1.3, "1000 T nm": 26.0}, "HSE06": {"100 T nm": 1.4, "1000 T nm": 26.0}, "r²SCAN with spin–orbit coupling": {"100 T nm": 1.1, "1000 T nm": 24.0}}, "in_r²SCAN_at_100_T_nm": {"field along x": {"current along x": 1.5, "current along y": 2.5, "current along z": 3.8}, "field along y": {"current along x": 1.9, "current along y": 0.94, "current along z": 2.5}, "field along z": {"current along x": 3.6, "current along y": 1.9, "current along z": 1.5}}}, "Fermi_surface": {"r²SCAN": {"rho_lambda_1e-16_ohm_m2": {"xx": 14.1, "xz": -1.43, "yy": 14.1, "zx": -1.43, "zz": 17.9, "mean": 15.1}, "mean_speed_1e5_m_s": 5.54, "ballistic_conductance_1e15_S_m2": {"(001)": 0.43, "(100)": 0.519, "(010)": 0.504, "(110)": 0.51, "(101)": 0.467, "(011)": 0.497, "(111)": 0.511}}, "PBEsol": {"rho_lambda_1e-16_ohm_m2": {"xx": 14.1, "xz": -1.39, "yy": 14.1, "zx": -1.39, "zz": 18.1, "mean": 15.2}, "mean_speed_1e5_m_s": 5.11, "ballistic_conductance_1e15_S_m2": {"(001)": 0.428, "(100)": 0.52, "(010)": 0.504, "(110)": 0.51, "(101)": 0.462, "(011)": 0.495, "(111)": 0.509}}, "LAK": {"rho_lambda_1e-16_ohm_m2": {"xx": 14.1, "xz": -1.51, "yy": 14.1, "zx": -1.51, "zz": 17.7, "mean": 15.0}, "mean_speed_1e5_m_s": 5.66, "ballistic_conductance_1e15_S_m2": {"(001)": 0.434, "(100)": 0.52, "(010)": 0.505, "(110)": 0.511, "(101)": 0.475, "(011)": 0.499, "(111)": 0.514}}, "HSE06": {"rho_lambda_1e-16_ohm_m2": {"xx": 14.1, "xz": -1.45, "yy": 14.3, "zx": -1.45, "zz": 17.8, "mean": 15.2}, "mean_speed_1e5_m_s": 6.68, "ballistic_conductance_1e15_S_m2": {"(001)": 0.43, "(100)": 0.52, "(010)": 0.499, "(110)": 0.505, "(101)": 0.468, "(011)": 0.494, "(111)": 0.509}}, "r²SCAN with spin–orbit coupling": {"rho_lambda_1e-16_ohm_m2": {"xx": 14.4, "xz": -1.38, "yy": 14.3, "zx": -1.38, "zz": 18.5, "mean": 15.5}, "mean_speed_1e5_m_s": 5.41, "ballistic_conductance_1e15_S_m2": {"(001)": 0.416, "(100)": 0.507, "(010)": 0.495, "(110)": 0.501, "(101)": 0.453, "(011)": 0.485, "(111)": 0.499}}}, "at_0_K": {"Hall_coefficient_1e-10_m3_C": {"r²SCAN": {"equal_mean_free_paths": {"xx": -1.2, "xz": -3.0, "yy": 2.1, "zx": -2.53, "zz": 0.638, "mean": 0.513}, "equal_relaxation_times": {"xx": 1.47, "xz": -3.48, "yy": 1.68, "zx": -2.81, "zz": 1.07, "mean": 1.41}}}, "largest_change_of_a_component_with_finer_meshes_and_sheets_in_r²SCAN": {"equal_mean_free_paths": {"1e-10_m3_C": 0.003, "percent_of_the_largest_component": 0.1}, "equal_relaxation_times": {"1e-10_m3_C": 0.004, "percent_of_the_largest_component": 0.1}}}, "copper_calculated_likewise": {"Hall_coefficient_at_295_K_1e-10_m3_C": {"with_the_phonons'_scattering": {"r²SCAN": -0.399, "PBEsol": -0.389, "RPBE": -0.477}, "equal_mean_free_paths": {"r²SCAN": -0.357, "PBEsol": -0.358, "LAK": -0.35, "HSE06": -0.375}, "equal_relaxation_times": {"r²SCAN": -0.452, "PBEsol": -0.453, "LAK": -0.444, "HSE06": -0.472}}, "transverse_magnetoresistance_at_100_T_nm_percent": {"r²SCAN": 0.027, "PBEsol": 0.027, "LAK": 0.027, "HSE06": 0.028}}, "structure_in_r²SCAN": {"conventional_cell": {"lengths_A": [12.8572, 4.9672, 5.4874], "angles_deg": [90.0, 97.09, 90.0]}, "primitive_vectors_A": [[6.4286, -2.4836, 0.0], [6.4286, 2.4836, 0.0], [-0.6771, 0.0, 5.4454]], "fractional_sites": [["Pd", 0.9311, 0.0689, 0.25], ["Pd", 0.0689, 0.9311, 0.75], ["Pd", 0.6873, 0.5047, 0.9195], ["Pd", 0.4953, 0.3127, 0.5805], ["Pd", 0.3127, 0.4953, 0.0805], ["Pd", 0.5047, 0.6873, 0.4195], ["Pd", 0.1419, 0.2825, 0.3151], ["Pd", 0.7175, 0.8581, 0.1849], ["Pd", 0.8581, 0.7175, 0.6849], ["Pd", 0.2825, 0.1419, 0.8151], ["B", 0.9124, 0.3166, 0.5781], ["B", 0.6834, 0.0876, 0.9219], ["B", 0.0876, 0.6834, 0.4219], ["B", 0.3166, 0.9124, 0.0781]]}, "notes_on_the_results": {"doubts": ["In HSE06 the program warned of a possible lower state, with a gap or unpaired spins, though true metals can get that warning too. None was searched for.", "For a field along at least one axis, the Hall coefficient's sign depends on the scattering.", "In r²SCAN its bands' parts of the mean Hall coefficient for equal paths nearly cancel, so unequal scattering could change even its sign."]}, "run_times": ["r²SCAN relaxation of the crystal, with a search for lower electronic states, in our DFT code (14 atoms): 622 s on 32 vCPUs (Intel Xeon).", "r²SCAN Fermi sheets at 295 K, with their orbits in a magnetic field, in our DFT code, in which at least one calculation stopped for want of memory: 527 s on 16 vCPUs (Intel Xeon).", "r²SCAN Fermi sheets at 295 K, with their orbits in a magnetic field, in our DFT code (14 atoms): 113 s on 16 vCPUs (Intel Xeon).", "r²SCAN Fermi sheets at 0 K, with their orbits in a magnetic field, in our DFT code, 2 runs (14 atoms): 123 to 182 s each on 16 vCPUs (Intel Xeon).", "PBEsol Fermi sheets at 295 K, with their orbits in a magnetic field, in our DFT code, in which at least one calculation stopped for want of memory: 286 s on 16 vCPUs (Intel Xeon).", "PBEsol Fermi sheets at 295 K, with their orbits in a magnetic field, in our DFT code (14 atoms): 141 s on 16 vCPUs (Intel Xeon).", "LAK Fermi sheets at 295 K, with their orbits in a magnetic field, in our DFT code, in which at least one calculation stopped for want of memory: 427 s on 16 vCPUs (AMD EPYC 9755).", "LAK Fermi sheets at 295 K, with their orbits in a magnetic field, in our DFT code (14 atoms): 61 s on 16 vCPUs (AMD EPYC).", "HSE06 Fermi sheets at 295 K, with their orbits in a magnetic field, in our DFT code, in which at least one calculation stopped for want of memory: 659 s on 16 vCPUs (Intel Xeon).", "HSE06 Fermi sheets at 295 K, with their orbits in a magnetic field, in our DFT code (14 atoms): 234 s on 16 vCPUs (Intel Xeon).", "r²SCAN with spin–orbit coupling Fermi sheets at 295 K, with their orbits in a magnetic field, in our DFT code, in which at least one calculation stopped for want of memory: 1,524 s on 16 vCPUs (Intel Xeon).", "r²SCAN with spin–orbit coupling Fermi sheets at 295 K, with their orbits in a magnetic field, in our DFT code (14 atoms): 201 s on 16 vCPUs (AMD EPYC).", "r²SCAN Fermi sheets at 295 K, for the sum over their triangles, in our DFT code (14 atoms): 681 s on 16 vCPUs (Intel Xeon 6975P-C).", "PBEsol Fermi sheets at 295 K, for the sum over their triangles, in our DFT code (14 atoms): 113 s on 16 vCPUs (AMD EPYC).", "LAK Fermi sheets at 295 K, for the sum over their triangles, in our DFT code (14 atoms): 68 s on 16 vCPUs (AMD EPYC).", "HSE06 Fermi sheets at 295 K, for the sum over their triangles, in our DFT code (14 atoms): 566 s on 16 vCPUs (AMD EPYC).", "r²SCAN with spin–orbit coupling Fermi sheets at 295 K, for the sum over their triangles, in our DFT code (14 atoms): 358 s on 16 vCPUs (Intel Xeon)."]}